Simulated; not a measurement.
{"formula": "BaPt3Au2", "space_group": "P6/mmm", "property": "orbital make-up of the electronic states", "method": {"name": "r²SCAN, with Löwdin's projections of the states", "program": "our DFT code", "known_error": "In our tests on 61 crystals, our DFT code and VASP agreed within 0.05 eV on a centre and 1 point on a share nine times in ten, but another choice of orbitals often changes a share by 10 to 60% of itself, and typically moves a centre by 0.1 eV, or by 0.3 for an early metal's d and 0.7 for a metal's p."}, "notes": ["Our DFT code projects the states on free atoms' orbitals, made orthogonal by Löwdin's method, and our own script averages over energy, so counts and shares are approximate.", "A shell's centre is the mean energy of the middle 80% of its filled states, over all its element's atoms, and its marks are the means around their 10% and 90% points. Its count includes its share of the bonds, so a formally empty shell has one too.", "Energies are from the Fermi level, and states are counted down to −12 eV, or −17 for Ba 5p. A shell may have gaps between its marks, so its centre is a mean and needn't be a level. Weight in a distant band can pull a mark far out, and the centre too.", "Densities of states are of both spins, and are converged to about 5%, except beside narrow peaks and in dips. Those at the Fermi level are averaged over about 0.1 eV, so beside a steep edge they take in its tail.", "The rest of the states lies in shells that aren't named, such as most elements' outer s, or in no orbital, as between the atoms. Most metals' empty p shells aren't projected on, so their neighbours' counts and shares take in part of that weight.", "The empty d shell of Ba is projected on for the shares, and not for the counts.", "The d shell of Ba is wide enough to take in part of the neighbours' states, so its weight at the Fermi level can be too high.", "These states are calculated without spin–orbit coupling, which would split Au 5d, Ba 5p and Pt 5d."], "values": {"filled_shells": {"Ba 5p": {"electrons_per_atom": 6.0, "centre_eV": -12.97, "lower_mark_eV": -13.1, "upper_mark_eV": -11.6}, "Pt 5d": {"electrons_per_atom": 9.2, "centre_eV": -2.58, "lower_mark_eV": -5.2, "upper_mark_eV": -0.8}, "Au 5d": {"electrons_per_atom": 9.7, "centre_eV": -4.33, "lower_mark_eV": -5.8, "upper_mark_eV": -2.0}}, "states_at_the_fermi_level_per_eV_per_atom": 0.61, "mean_states_per_eV_per_atom_in_ranges_from_the_fermi_level": {"−1.5 to 0 eV": 1.0, "−0.3 to 0 eV": 0.72, "0 to 0.3 eV": 0.37, "0 to 1.5 eV": 0.3}, "shares_at_the_fermi_level_percent": {"Pt 5d": 70, "Au 5d": 16, "Ba 5d": 2, "the rest": 11}, "states_at_the_fermi_level_per_eV_per_atom_of_its_element": {"Ba 5d": 0.082, "Pt 5d": 0.85, "Au 5d": 0.29}}, "structure": {"cell": {"a": 5.613, "c": 4.466}, "sites": [["Ba", "1a", 0, 0, 0], ["Pt", "3g", 0.5, 0, 0.5], ["Au", "2c", "1/3", "2/3", 0]], "relaxed_in": "r²SCAN", "starting_structure": "a calculated one from the Open Quantum Materials Database"}, "ground_state": {"method": "r²SCAN", "program": "our DFT code", "energy_above_hull_meV_per_atom": 3, "magnetic_order": "none"}, "notes_on_the_results": {"notes": ["Within 1.5 eV of the Fermi level the density of states, per eV and atom and averaged over about 0.1 eV, is highest (1.76) at the lower end of that range. Within 1.5 eV of the Fermi level it is lowest (0.24) at +1.35 eV."]}, "run_times": {"this_property": ["Our DFT code, r²SCAN single point with density of states, 2 runs (6 atoms, 392 k-points, 2,940-point k-mesh for the density of states): 27 to 41 s each on 4 vCPUs (AMD EPYC).", "Of these, the runs added for the analysis of the shells (methods run: r²SCAN) used 1.8 vCPU-minutes.", "Of these, the runs added for the analysis of the Fermi level (methods run: r²SCAN) used 2.7 vCPU-minutes.", "A calculation may also rest on runs that weren't added for it."]}}